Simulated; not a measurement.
{"formula": "HfTi2Fe3", "space_group": "P4/mmm", "property": "a calculation that gave no result", "of": {"calculation": "the spins' linear response", "settings": {"transition": "Néel", "functional": "r2SCAN"}}, "method": {"name": "the spins' linear response, for the crystal as relaxed in r²SCAN", "program": "dft"}, "notes": ["The remaining notes are on the crystal's structure and ground state.", "r²SCAN puts the magnetic metals Cr, Fe and Co too low in energy beside many of their compounds, so one that has been made can seem unstable, most of all where that element is among its competing phases.", "r²SCAN can give a metal moments that are too large, or that the real one lacks, and can choose the wrong order."], "caution": "The crystal's structure or ground state is in some doubt; see the notes after the results.", "structure": {"cell": {"a": 3.012, "c": 9.006}, "sites": [["Hf", "1a", 0, 0, 0], ["Ti", "2g", 0, 0, 0.3387], ["Fe", "1d", 0.5, 0.5, 0.5], ["Fe", "2h", 0.5, 0.5, 0.1782]], "relaxed_in": "r²SCAN", "starting_structure": "a calculated one from the Alexandria database"}, "ground_state": {"method": "r²SCAN", "program": "dft", "energy_above_hull_meV_per_atom": 54, "magnetic_order": "antiferromagnetic", "kind_of_order_is_decided_in_this_method": false}, "notes_on_the_results": {"notes": ["The calculation in r²SCAN gave no ordering temperature. On the response's finer mesh some of its spins lose over half of their moment, which makes it another magnetic state, so there are no values.", "The remaining notes are on the crystal's structure and ground state.", "The magnetic order is undecided, since the lowest states are too close to rank with confidence."]}, "run_times": {"this_calculation": ["r²SCAN single point (12 atoms, 98 k-points, spin-polarised, light settings): 20 s on 4 vCPUs (AMD EPYC).", "r²SCAN single point with exchange couplings (12 atoms, 768 k-points, spin-polarised): 25 min on 16 vCPUs (AMD EPYC).", "Together these used 6.8 vCPU-hours."]}}